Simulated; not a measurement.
{"formula": "NaScNb(PO4)3", "space_group": "R3c", "property": "effective masses", "method": {"name": "r²SCAN without spin–orbit coupling or phonons, as the bare bands' conductivity masses, averaged over each edge's carriers at 300 K", "program": "The DFT code and BoltzTraP2 26.3.1"}, "notes": ["A carrier's mass is the harmonic mean over directions.", "The distance to the next band is the least at one k-point, among the states within 0.1 eV of the edge.", "The remaining notes are on the crystal's structure and ground state.", "In a wide-gap oxide of Ti, V, Nb, Ta, Mo or W, the gap in r²SCAN is typically 0 to 15% below the measured edge of absorption, by our tests."], "caution": "Some of these results are doubtful; see the notes after them.", "values": {"electron_mass_mₑ": 8.6, "electron_masses_by_direction_mₑ": {"in the ab plane": 9.2, "along c": 7.6}, "electron_density_of_states_mass_mₑ": 12, "effective_density_of_conduction_states_at_300_K_per_cm3": 9.8e+20, "conduction_bottom_at": "Γ", "distance_to_the_next_conduction_band_eV": 0.0, "hole_mass_mₑ": 2.9, "hole_masses_by_direction_mₑ": {"in the ab plane": 2.2, "along c": 7.9}, "hole_density_of_states_mass_mₑ": 3.0, "effective_density_of_valence_states_at_300_K_per_cm3": 1.3e+20, "valence_top_at": "Γ", "distance_to_the_next_valence_band_eV": 0.01}, "structure": {"cell": {"a": 8.752, "c": 22.161}, "sites": [["Na", "6a", 0, 0, 0.0014], ["Sc", "6a", 0, 0, 0.1411], ["Nb", "6a", 0, 0, 0.3532], ["P", "18b", -0.0045, 0.2878, 0.2462], ["O", "18b", 0.0035, 0.1948, 0.1907], ["O", "18b", 0.034, 0.1903, 0.9114], ["O", "18b", 0.1522, 0.4716, 0.25], ["O", "18b", 0.1586, 0.4704, 0.9705]], "relaxed_in": "r²SCAN", "starting_structure": "a calculated one from the Materials Project"}, "ground_state": {"method": "r²SCAN", "program": "dft", "energy_above_hull_meV_per_atom": 7, "magnetic_order": "none"}, "notes_on_the_results": {"on_the_method": {"known_error": "We have no test on bands as narrow as its electrons', whose masses depend strongly on the functional, and whose real carriers often hop as small polarons, while in our tests the holes' masses of nine semiconductors were 13% off HSE06's."}}, "run_times": {"this_property": ["r²SCAN single point with band energies, 5 runs (36 atoms, 25 k-points): from 9 s (bands at 19 k-points) to 96 s (bands at 320 k-points) on 16 vCPUs, summing to 4.5 min.", "BoltzTraP2, band interpolation and Boltzmann transport (36 atoms, 12 bands, 193 irreducible k-points): 4 s on 4 vCPUs (AMD EPYC).", "Together these used 72 vCPU-minutes."]}}